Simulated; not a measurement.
{"formula": "UCr6P4", "space_group": "P-6m2", "property": "surface energy and work function", "of": {"face": "(1 1 -2 0)", "termination": "P, with 2 Cr at 0.20 Å beneath it as cut"}, "method": {"name": "r²SCAN on a slab", "program": "dft", "known_error": "In our r²SCAN tests on four faces of Fe and Ni, work functions were 0.25 to 1.0 eV too low, and Fe's mean surface energy matched measurement; other magnets' are untested."}, "notes": ["The slab was started in the crystal's magnetic order, and no other was tried at the face.", "Its f electrons can settle in other orbitals than the crystal's, which isn't checked directly. In our tests that moved a metal's surface energy by about 0.1 J/m², and made an oxide's far too high.", "The surface stress is rough: in our test on one face of a metal, it went from 0.8 to 1.9 N/m with the mesh and the thickness.", "The moments are sizes, for each element's outermost atoms, however deep those lie. Each is within a sphere whose radius is about 0.4 of its atom's shortest bond, so a change in that bond at the face changes the value by that alone.", "The cut breaks 18.4 Cr–Cr (2.79 to 2.81 Å), 13.8 Cr–P (2.36 to 2.43 Å), 9.2 U–Cr (3.09 Å) and 9.2 U–P (2.88 Å) bonds per nm², for the two new faces together.", "The slab is bare and stoichiometric. A learned potential (PET-OMat) chose its cut and starting positions, from which r²SCAN relaxed it. A reconstruction may have been missed, and no other thickness was tried.", "The values leave out spin–orbit coupling.", "The remaining notes are on the crystal's structure and ground state.", "r²SCAN puts the magnetic metals Cr, Fe and Co too low in energy beside many of their compounds, so one that has been made can seem unstable, most of all where that element is among its competing phases.", "A partly filled 5f shell has several states in r²SCAN, and a calculation can end in one that is up to 0.1 eV per atom above the lowest, with another gap and another ranking of the magnetic orders. In our tests, r²SCAN's volumes for metals with moments on uranium ran from 4% too small to 7% too large.", "DFT can miss strong correlation in the 5f bands of uranium, so the real states at the Fermi level may be quite different.", "r²SCAN can give a metal moments that are too large, or that the real one lacks, and can choose the wrong order."], "caution": "Some of these results are doubtful; see the notes after them.", "values": {"surface_energy_J_per_m2": 1.84, "work_function_eV": 3.95, "tensile_surface_stress_averaged_over_directions_N_per_m": -0.3, "outer_atoms_move_out_from_slab_middle_A": {"P": 0.14}, "moment_within_spheres_of_topmost_atoms_μB": {"Cr": 3.12, "U": 2.27}, "their_moment_within_spheres_in_the_crystal_μB": {"Cr": 2.35, "U": 2.05}}, "structure": {"cell": {"a": 7.05, "c": 3.556}, "sites": [["U", "1a", 0, 0, 0], ["Cr", "3j", 0.5364, 0.4636, 0], ["Cr", "3k", 0.2042, 0.7958, 0.5], ["P", "1c", "1/3", "2/3", 0], ["P", "3k", 0.8149, 0.1851, 0.5]], "relaxed_in": "r²SCAN", "starting_structure": "a calculated one from the Materials Project", "slab": {"atoms": 44, "thickness_A": 14.1, "surface_cell": {"a": 3.56, "b": 12.21, "gamma": 90.0}}}, "ground_state": {"method": "r²SCAN", "program": "dft", "energy_above_hull_meV_per_atom": 23, "magnetic_order": "antiferromagnetic"}, "notes_on_the_results": {"notes": ["Those differ slightly, which adds to the error of any difference between the runs, and can by itself fail a check.", "The remaining notes are on the crystal's structure and ground state.", "The ground state's moments on uranium are the spins alone, without the orbital moments that spin–orbit coupling brings. The real moments on uranium, and their order, may be quite different, and in many such metals they vanish.", "In its magnetic order, a distortion shifts atoms by up to 0.06 Å, which is averaged out in the structure that is given."]}, "run_times": {"this_property": ["The learned potential PET-OMat, first guess at the structure, which DFT may not use (22 atoms): 11 s on 4 vCPUs (AMD EPYC).", "The learned potential PET-OMat, screening and relaxations of candidate slabs, 5 runs: from 55 s (at most 96 atoms, 1 face) to 5.6 min (at most 96 atoms, 6 faces) on 16 vCPUs, summing to 13 min.", "r²SCAN relaxation in a fixed cell, 2 runs (spin-polarised, cell with vacuum): 5.3 min (22 atoms, 66 k-points, 6 steps) and 77 min (66 atoms, 18 k-points, 7 steps) on 16 vCPUs (AMD EPYC).", "r²SCAN single point, 2 runs (spin-polarised, cell with vacuum): 4.4 min (22 atoms, 128 k-points) and 55 min (66 atoms, 40 k-points) on 16 vCPUs (AMD EPYC).", "r²SCAN single point, 4 runs (spin-polarised): from 2.2 min (22 atoms, 760 k-points) to 4.5 min (44 atoms, 80 k-points, cell with vacuum) on 16 vCPUs (AMD EPYC), summing to 12 min.", "r²SCAN relaxation in a fixed cell (44 atoms, 33 k-points, spin-polarised, cell with vacuum, 7 steps): 4.6 min on 16 vCPUs (AMD EPYC).", "Together these used 46 vCPU-hours.", "These runs were for 3 cuts of its faces together."]}}